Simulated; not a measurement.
{"formula": "MnSnWO6", "space_group": "P-31c", "property": "altermagnetism and spin splitting", "method": {"name": "r²SCAN+U (U = 1.7 eV on Mn and 3 eV on W)", "program": "dft", "known_error": "Its classing of a given order agreed with a second analysis for all 137 antiferromagnets in our tests, and r²SCAN overstated the largest splitting by 40% in the one metal that we set against photoemission (Yang et al., arXiv:2405.12575)."}, "notes": ["These values belong to the calculated collinear order, which may well not be the real one, and another order would have others.", "In the calculated order, spins are opposed in all of the Mn–Mn pairs at 4.59 Å and in none at 5.24 Å. The real crystal's pattern can be another.", "The remaining notes are on the crystal's structure and ground state.", "In our tests on oxides of divalent Mn or Ni, the gap in r²SCAN with a U was mostly too narrow, by up to 1.8 eV.", "r²SCAN+U can choose the wrong magnetic order, or give one to a crystal that really has none."], "values": {"is_altermagnet": true, "largest_spin_moment_within_a_sphere_μB": 4.34, "wave_type": "g", "mean_splitting_in_the_top_1_eV_of_filled_states_eV": 0.014, "mean_splitting_in_the_bottom_1_eV_of_empty_states_eV": 0.011, "largest_splitting_in_those_filled_states_eV": 0.078, "is_clearly_below_other_sorts_of_order": false, "best_other_order_less_best_altermagnet_meV_per_magnetic_atom": null}, "structure": {"cell": {"a": 5.237, "c": 9.179}, "sites": [["Mn", "2b", 0, 0, 0], ["Sn", "2c", "1/3", "2/3", 0.25], ["W", "2d", "2/3", "1/3", 0.25], ["O", "12i", 0.0192, 0.367, 0.6341]], "relaxed_in": "r²SCAN+U (U = 1.7 eV on Mn and 3 eV on W)", "starting_structure": "a calculated one from the Alexandria database"}, "ground_state": {"method": "r²SCAN+U", "program": "dft", "energy_above_hull_meV_per_atom": 155, "magnetic_order": "antiferromagnetic"}, "notes_on_the_results": {"notes": ["It is an altermagnet, of g-wave type. No translation or inversion takes one spin's atoms to the other's, but a twofold rotation does. So the two spins' bands are split, with a sign that changes across four surfaces through Γ. Of the orders that were searched, the best that isn't an altermagnet came out no higher than it. That compares the best order of each sort on the structure and k-points of the search's rougher runs, and so leaves out what each gains by relaxing. An order that alternates from cell to cell is no altermagnet. For each of the 3 distinct ways to double the cell, the one that is most like this order was also run, with no atom moved from this order's own relaxed structure. The lowest of those, which alternates across the (101) planes, lies within 0.5 meV per Mn of it, which is too close to rank.", "The splittings leave out spin–orbit coupling, and are between each band and the same band of the other spin at its k-point. A mean splitting is over a mesh of 1,009 k-points that is skewed to keep off the planes where symmetry allows no splitting. The largest splitting found in the top 1 eV of the filled states is 0.078 eV, between −0.14 and −0.07 eV from the valence top, at a point near k = (0.38, −0.02, 0.21). Bands are paired in order of energy, which understates a splitting where they cross. Here k is in the reciprocal axes of the conventional cell."]}, "run_times": {"this_property": ["r²SCAN+U single point with band energies, 2 runs (18 atoms, 196 k-points, bands at 252 k-points, spin-polarised): 26 to 29 s each on 16 vCPUs (AMD EPYC).", "r²SCAN+U single point, 4 runs (spin-polarised): from 10 s (18 atoms, 144 k-points) to 43 s (36 atoms, 72 k-points) on 16 vCPUs (AMD EPYC), summing to 1.8 min.", "Together these used 43 vCPU-minutes."]}}